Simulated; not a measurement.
{"formula": "Sc4O5", "space_group": "I4/m", "property": "orbital make-up of the electronic states", "method": {"name": "r²SCAN, with Löwdin's projections of the states", "program": "our DFT code", "known_error": "In our tests on 61 crystals, our DFT code and VASP agreed within 0.05 eV on a centre and 1 point on a share nine times in ten, but another choice of orbitals often changes a share by 10 to 60% of itself, and typically moves a centre by 0.1 eV, or by 0.3 for an early metal's d and 0.7 for a metal's p."}, "notes": ["Our DFT code projects the states on free atoms' orbitals, made orthogonal by Löwdin's method, and our own script averages over energy, so counts and shares are approximate.", "A shell's centre is the mean energy of the middle 80% of its filled states, over all its element's atoms, and its marks are the means around their 10% and 90% points. Its count includes its share of the bonds, so a formally empty shell has one too.", "What a shell has below the lowest energy that is counted, as in the 2s bands of N, O and F, is left out, so its count can be short.", "Energies are from the Fermi level, and states are counted down to −12 eV. A shell may have gaps between its marks, so its centre is a mean and needn't be a level. Weight in a distant band can pull a mark far out, and the centre too.", "Densities of states are of both spins, and are converged to about 5%, except beside narrow peaks and in dips. Those at the Fermi level are averaged over about 0.1 eV, so beside a steep edge they take in its tail.", "The rest of the states lies in shells that aren't named, such as most elements' outer s, or in no orbital, as between the atoms. Most metals' empty p shells aren't projected on, so their neighbours' counts and shares take in part of that weight.", "The d shell of Sc is wide enough to take in part of the neighbours' states, so its weight in the filled states and at the Fermi level can be too high."], "structure": {"cell": {"a": 6.948, "c": 4.333}, "sites": [["Sc", "8h", 0.1057, 0.2914, 0], ["O", "2a", 0, 0, 0], ["O", "8h", 0.1848, 0.6022, 0]], "relaxed_in": "r²SCAN", "starting_structure": "a calculated one from the Alexandria database"}, "values": {"filled_shells": {"Sc 3d": {"electrons_per_atom": 1.5, "centre_eV": -4.94, "lower_mark_eV": -7.7, "upper_mark_eV": -0.2}, "O 2p": {"electrons_per_atom": 5.0, "centre_eV": -6.44, "lower_mark_eV": -7.7, "upper_mark_eV": -5.1}}, "states_at_the_fermi_level_per_eV_per_atom": 0.33, "mean_states_per_eV_per_atom_in_ranges_from_the_fermi_level": {"−1.5 to 0 eV": 0.15, "−0.3 to 0 eV": 0.29, "0 to 0.3 eV": 0.34, "0 to 1.5 eV": 0.42}, "shares_at_the_fermi_level_percent": {"Sc 3d": 90, "O 2p": 8, "the rest": 2}, "states_at_the_fermi_level_per_eV_per_atom_of_its_element": {"Sc 3d": 0.66, "O 2p": 0.047}}, "ground_state": {"method": "r²SCAN", "program": "our DFT code", "energy_above_hull_meV_per_atom": 89, "magnetic_order": "none"}, "notes_on_the_results": {"notes": ["Within 1.5 eV of the Fermi level the density of states, per eV and atom and averaged over about 0.1 eV, is highest (0.65) at +1.45 eV. Unaveraged, it is under 0.002, as in a gap or a very light band, from about −4.53 to −1.23 eV."]}, "run_times": {"this_property": ["Our DFT code, r²SCAN single point with density of states (9 atoms, 10×10×10 k-mesh, 18×18×18 k-mesh for the density of states): 23 s on 16 vCPUs (AMD EPYC)."]}}